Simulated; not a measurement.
{"formula": "TiAgIn2", "space_group": "P4/mmm", "property": "magnetic moments under pressure", "method": {"name": "r²SCAN, from cells of slightly less and more volume with the shape and atoms relaxed, at 0 K", "program": "dft", "known_error": "In our tests of r²SCAN on three strongly magnetic metals, the net moment's fall with pressure was within 12% of the measured one in two of them, but three times too small in YFe₂, and in 29 crystals whose d ln m/d ln V was 1 or more, another meta-GGA found no magnetic order in half, and typically differed by a factor of two in the rest."}, "notes": ["The remaining notes are on the crystal's structure and ground state.", "r²SCAN can give a metal moments that are too large, or that the real one lacks, and can choose the wrong order."], "values": {"log_moment_slope_with_log_volume": 3.25, "hydrostatic_bulk_modulus_GPa": 87.4}, "structure": {"cell": {"a": 4.385, "c": 4.048}, "sites": [["Ti", "1a", 0, 0, 0], ["Ag", "1c", 0.5, 0.5, 0], ["In", "2e", 0, 0.5, 0.5]], "relaxed_in": "r²SCAN", "starting_structure": "a calculated one from the Alexandria database"}, "ground_state": {"method": "r²SCAN", "program": "dft", "energy_above_hull_meV_per_atom": 33, "magnetic_order": "antiferromagnetic"}, "notes_on_the_results": {"notes": ["With 2% less and more volume (steps of 0.02 in ln V), and the shape and atoms relaxed, in the same magnetic order, the pressure changes by +1.84 and −1.66 GPa, which is a bulk modulus of 87.4 GPa. Each 1% of volume changes a by 0.37% and c by 0.26%.", "The integral of the spin density's size, which is 0.35 μB per atom, changes by −6.84% when squeezed and by +6.15% when stretched, so d ln m/d ln V is 3.25."]}, "run_times": {"this_property": ["r²SCAN relaxation in a fixed cell, 7 runs (8 atoms, 588 k-points, spin-polarised, 1 step): 9 to 16 s each on 16 vCPUs (AMD EPYC), summing to 81 s."]}}